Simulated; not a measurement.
{"formula": "Pt3Si", "space_group": "C2/m", "property": "orbital make-up of the electronic states", "method": {"name": "r²SCAN, with Löwdin's projections of the states", "program": "our DFT code", "known_error": "In our tests on 61 crystals, our DFT code and VASP agreed within 0.05 eV on a centre and 1 point on a share nine times in ten, but another choice of orbitals often changes a share by 10 to 60% of itself, and typically moves a centre by 0.1 eV, or by 0.3 for an early metal's d and 0.7 for a metal's p."}, "notes": ["Our DFT code projects the states on free atoms' orbitals, made orthogonal by Löwdin's method, and our own script averages over energy, so counts and shares are approximate.", "A shell's centre is the mean energy of the middle 80% of its filled states, over all its element's atoms, and its marks are the means around their 10% and 90% points. Its count includes its share of the bonds, so a formally empty shell has one too.", "Energies are from the Fermi level, and states are counted down to −12 eV, or −17 for Si 3p. A shell may have gaps between its marks, so its centre is a mean and needn't be a level. Weight in a distant band can pull a mark far out, and the centre too.", "Densities of states are of both spins, and are converged to about 5%, except beside narrow peaks and in dips. Those at the Fermi level are averaged over about 0.1 eV, so beside a steep edge they take in its tail.", "The rest of the states lies in shells that aren't named, such as most elements' outer s, or in no orbital, as between the atoms. Most metals' empty p shells aren't projected on, so their neighbours' counts and shares take in part of that weight.", "These states are calculated without spin–orbit coupling, which would split Pt 5d."], "values": {"filled_shells": {"Pt 5d": {"electrons_per_atom": 9.0, "centre_eV": -3.85, "lower_mark_eV": -6.5, "upper_mark_eV": -1.3}, "Si 3p": {"electrons_per_atom": 2.6, "centre_eV": -5.76, "lower_mark_eV": -8.0, "upper_mark_eV": -2.2}}, "states_at_the_fermi_level_per_eV_per_atom": 0.16, "mean_states_per_eV_per_atom_in_ranges_from_the_fermi_level": {"−1.5 to 0 eV": 0.62, "−0.3 to 0 eV": 0.27, "0 to 0.3 eV": 0.18, "0 to 1.5 eV": 0.33}, "shares_at_the_fermi_level_percent": {"Pt 5d": 71, "Si 3p": 15, "the rest": 14}, "states_at_the_fermi_level_per_eV_per_atom_of_its_element": {"Pt 5d": 0.15, "Si 3p": 0.098}}, "structure": {"cell": {"a": 7.685, "b": 7.859, "c": 5.39, "beta": 132.98}, "sites": [["Pt", "4g", 0, 0.1827, 0], ["Pt", "4h", 0, 0.2741, 0.5], ["Pt", "4i", 0.2848, 0, 0.6418], ["Si", "4i", 0.2879, 0, 0.0793]], "relaxed_in": "r²SCAN", "starting_structure": "a calculated one from the Materials Project"}, "ground_state": {"method": "r²SCAN", "program": "our DFT code", "energy_above_hull_meV_per_atom": 72, "magnetic_order": "none"}, "notes_on_the_results": {"notes": ["Within 1.5 eV of the Fermi level the density of states, per eV and atom and averaged over about 0.1 eV, is highest (0.85) at the lower end of that range. Within 1.5 eV of the Fermi level it is lowest (0.14) at +0.05 eV."]}, "run_times": {"this_property": ["Our DFT code, r²SCAN single point with density of states (8 atoms, 576 k-points, 3,332-point k-mesh for the density of states): 30 s on 16 vCPUs (AMD EPYC)."]}}